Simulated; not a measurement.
{"formula": "BaS", "space_group": "Fm-3m", "property": "the gap and the moments in a hybrid functional", "method": {"name": "a hybrid functional, starting from the crystal as relaxed in r²SCAN+rVV10", "program": "dft", "settings": {"hybrid": "r2SCAN0"}, "run_in": "r²SCAN0", "as_run": ["The DFT code calculated the crystal as relaxed in r²SCAN+rVV10, with no atom moved, in r²SCAN0, which has 25% exact exchange at every range, with the rest of exchange and correlation from r²SCAN."], "in_general": "Bands and any moments are made self-consistent in the hybrid from the ground state's magnetic order, with atoms held and without spin–orbit coupling. The less a crystal screens, the more exact exchange it needs. In our tests against 125 nonmagnetic solids' measured gaps, HSE06 was mostly nearer where PBE0 gave under 5 eV, which averaged 0.5 too wide. PBE0 was nearer above. Beyond 6.5 eV both fell short. The DFT code gives the levels and the moments, and our own scripts find the band edges among them."}, "notes": ["The DFT code calculated the crystal as relaxed in r²SCAN+rVV10, with no atom moved, in r²SCAN0, which has 25% exact exchange at every range, with the rest of exchange and correlation from r²SCAN."], "values": {"band_gap_by_r²SCAN0_in_eV": 4.01}, "structure": {"cell": {"a": 6.392}, "sites": [["Ba", "4a", 0, 0, 0], ["S", "4b", 0.5, 0.5, 0.5]], "relaxed_in": "r²SCAN+rVV10", "starting_structure": "a measured one from the Crystallography Open Database"}, "notes_on_the_results": {"notes": ["Band gap (r²SCAN0): 4.01 eV, indirect, from Γ to X. The least direct gap is 4.15 eV, at X. r²SCAN+rVV10's own gap is 2.50 eV, and its least direct gap is 2.61 eV."]}, "run_times": {"this_calculation": ["r²SCAN0 single point with band energies (2 atoms, 5×5×5 k-mesh, bands at 3 k-points): 7 s on 16 vCPUs (Intel Xeon)."]}}